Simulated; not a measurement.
{"formula": "CdSbCl", "space_group": "Ima2", "property": "spin–orbit splittings at the band edges", "method": {"name": "r²SCAN with spin–orbit coupling", "program": "dft", "known_error": "In our tests on 11 semiconductors with no atom heavier than tellurium, r²SCAN's split-off energies were typically 5% under the measured ones (in Carrier and Wei, arXiv:cond-mat/0403409), while its gaps are usually too narrow, and its spin splittings have had only one test against measurement (Sakano et al., arXiv:1205.3005)."}, "notes": ["The bands, and so the gap, were made self-consistent with spin–orbit coupling, with no atom moved.", "Coordinates of k are in the reciprocal axes of the conventional cell."], "caution": "Some of these results are doubtful; see the notes after them.", "values": {"r²SCAN_gap_without_the_coupling_eV": 0.45, "r²SCAN_gap_with_the_coupling_eV": 0.39, "valence_top_at": "near k = (0.03, 0.99, 0)", "conduction_bottom_at": "near k = (0, 0.73, 0)", "valence_spin_splitting_meV": 25, "valence_spin_splitting_coefficient_α_eV_Å": 0.3, "conduction_spin_splitting_meV": 65}, "structure": {"cell": {"a": 4.2, "b": 10.785, "c": 7.551}, "sites": [["Cd", "4b", 0.25, 0.1659, 0], ["Sb", "4b", 0.25, 0.0864, 0.3449], ["Cl", "4b", 0.25, 0.631, 0.3041]], "relaxed_in": "r²SCAN+rVV10", "starting_structure": "a calculated one from the Alexandria database"}, "ground_state": {"method": "r²SCAN+rVV10", "program": "dft", "energy_above_hull_meV_per_atom": 74, "magnetic_order": "none"}, "notes_on_the_results": {"notes": ["r²SCAN's gap with the coupling, 0.39 eV, is well under HSE06's with spin–orbit coupling, 0.66, which can make the spin splittings many times too large.", "Without the coupling, neither edge is a threefold level that lies clear of the other bands, so no split-off energy is given.", "Spins at the valence edge: the band's two branches lie 25 meV apart. The edge lies 0.047 Å⁻¹ from the zone-boundary point k = (0, 1, 0), where time reversal makes them meet, and 7.6 meV higher than the band there. Near that point they part by 2αk, with a linear coefficient α of 0.30 eV Å along [1 0 0], 0.22 along [0 1 0], and next to nothing at right angles to both. The spins circle round the point at right angles to k, in Rashba's pattern. Their component along any one axis makes up at most 65% of their squared length, with each direction of k weighted by its splitting squared. Rashba's pattern makes up 98% of the spins' squared length, with the same weights.", "Spins at the conduction edge: the band's two branches lie 65 meV apart. The edge lies 0.158 Å⁻¹ from the zone-boundary point k = (0, 1, 0), where time reversal makes them meet, and 157 meV lower than the band there. That is more than the splitting, so the edge has been moved by something else, and no linear coefficient describes it. Close to that point the band's branches part by 2αk, with α of 0.44 eV Å across [0 0 1] and next to nothing along it, which doesn't count as the edge's.", "The remaining notes are on the crystal's structure and ground state.", "In r²SCAN+rVV10, a gap as narrow as this crystal's is often half the real one, or less."]}, "run_times": {"this_property": ["r²SCAN single point, 2 runs (6 atoms): 11 s (72 k-points) and 24 s (288 k-points) on 4 vCPUs (Intel Xeon).", "r²SCAN single point with band energies, 3 runs (6 atoms, 135 k-points): from 18 s (bands at 11 k-points) to 50 s (bands at 149 k-points) on 4 vCPUs (Intel Xeon), summing to 87 s.", "r²SCAN+SOC single point with band energies (6 atoms, 96 k-points, with a search for the band edges over many further k-points): 11 s on 16 vCPUs (AMD EPYC).", "Together these used 11 vCPU-minutes."]}}